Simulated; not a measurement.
{"step": "AlH(CH2CHCH2)* → AlH* + CH2CHCH2*", "face": "CoAl(110)", "about": "Part of a network of reactions for the thermal atomic layer deposition of CoAl on itself. The slab was cut from the crystal at rev-vdW-DF2's lattice (a = 2.839 Å), and is 6.2 Å thick, with its lowest 50% of atoms held and Al and Co outermost. It's the face that NiAl and RhAl have lowest in rev-vdW-DF2, and its surface energy is 5% above that of CoAl's own lowest, (210), at the middle of the film's range of chemical potentials. In rev-vdW-DF2's tests of this slab with Cl, CO and an adatom, a finer k-mesh than the energies' moved an energy of adsorption by up to 0.02 eV (0.8%), a wider cell (where the site was the same) by 0.006 eV (0.3%), and more held layers by 0.04 eV (1.9%), where the percentages are of those energies' mean size. The clean slab has no moment in rev-vdW-DF2, but r²SCAN+rVV10 has a magnetic state that is 41 meV an atom lower, which isn't used.", "method": "Plane-wave PAW DFT in our DFT code. rev-vdW-DF2 made the structures and vibrations, from starts that learned potentials proposed, and r²SCAN+rVV10, optB88-vdW and RPBE are single points on those structures. optB88-vdW is close kin to rev-vdW-DF2, so their agreement shows little, and RPBE has no dispersion, so it binds large fragments too weakly. A star marks what is adsorbed. Each fragment is alone in its cell on a clean face, where a film that grows is crowded and rough. Energies are electronic, with no zero-point energy unless they say so. The slab is Al32Co32, with its lowest 32 atoms held, in a cell of 0.91 nm² by 22.5 Å, with a dipole correction. Its k-mesh is 2×2 shifted for structures and 3×3 shifted for energies, which are extrapolated from a Gaussian smearing of 0.2 eV. Each energy had a search for lower electronic states. rev-vdW-DF2's also tested for a magnet, and the other methods have spin only where it found one. Wavenumbers are with the slab held still, so by the reduced mass the stretch of a bond to one of its atoms is too low, by up to about half where that atom is much the lighter. Reactants and products are each at their lowest found, and apart, from runs that aren't among those timed here. Atoms count as bonded within 1.22 times the sum of their covalent radii plus 0.1 Å, and hollows of different stacking aren't told apart.", "search": "The learned potential PET-MAD began 32 scans, and refined the lowest, which it also tried at 24 other places. Another learned potential climbed from 32 copies of the lowest tops. DFT tried 3 of the lowest paths, and a lower one may exist. Moves between sites and conformers are taken to be faster than the step. One calculator jumped between all these structures, which is the likely cause of any warning on its trajectory's energy.", "known_errors": ["Against 15 barriers of small molecules on Ru, Rh, Ir and NiAl, derived from measurements (three are those of functionals that match molecular beams, one of them RPBE), the mean absolute error was 0.41 eV (46% of the mean size) in rev-vdW-DF2, 0.50 (55%) in r²SCAN+rVV10, 0.35 (39%) in optB88-vdW and 0.16 (18%) in RPBE. On average rev-vdW-DF2 put the 7 from the gas 0.56 eV (77%) too low, the 5 splittings on the surface 0.29 eV (31%) too low and the 3 recombinations 0.28 eV (22%) too high. In rev-vdW-DF2, 29 differences between them of over 0.2 eV (0.87 on average) were 58% off, and 86% had the right sign. So rev-vdW-DF2 missed our pass mark (0.2 eV and 25%, with differences under 50% off and 85% right in sign). RPBE met it. Trends between faces are barely tested. No measured case had a halogen, a precursor or a large ligand, or was on Mo or a silicide.", "In all 26 whole reactions that were checked against tabulated enthalpies (of metal halides, carbonyls and RuO₄), all four methods put the way from the gaseous precursor to the film too far uphill, by a mean 1.6 to 1.9 eV a molecule (47% to 57% of the mean size). Their spread doesn't show this error, and how it's shared among the steps is unknown.", "A random 162 steps were searched again on PET-MAD alone, about three times as hard and from another seed. In rev-vdW-DF2 its top was over 0.1 eV lower (about 14% of a typical barrier) in 24, and that much higher in 11. Only 10 of the lower ones were converged saddles that lead to the products, and those were at most 0.5 eV lower.", "As a test of the program alone, VASP made r²SCAN+rVV10 single points on the same structures for 1099 steps of smaller fragments without spin. Its barriers differed from our DFT code's by a mean 0.004 eV (0.6% of their mean size), and by at most 0.03."], "outcome": "The top is a saddle that was converged on DFT's forces, with a negative curvature along its mode. DFT relaxations from its two sides gave the structures before and after it. Those could stop at 0.05 eV/Å, so either may be a shelf and no true minimum.", "top_above_the_reactants_eV": {"r²SCAN+rVV10": 1.2, "optB88-vdW": 0.91, "RPBE": 0.98}, "reaction_energy_eV": {"rev-vdW-DF2": -0.11, "r²SCAN+rVV10": 0.06, "optB88-vdW": -0.2, "RPBE": -0.18, "range": "0.26 eV, 189% of their mean size (0.26 eV without RPBE)", "signs": "differ"}, "rates": {"about": "By transition-state theory, at kT/h over the highest in free energy of the top and the two sides, with no tunnelling, diffusion or count of equivalent paths. Where two fragments meet, a constant is per site, and is to be multiplied by both coverages. The adsorbate's atoms vibrate harmonically on a rigid slab, with imaginary modes and those under 50 cm⁻¹ raised to that, which understates the entropy of what is loosely bound.", "°C": [200, 300, 400], "forward": {"rev-vdW-DF2_zero_point_change_to_the_top_eV": -0.02, "rev-vdW-DF2_prefactor_over_the_top_at_300_°C_per_s": "3.2e+13", "log10_rate_constant_per_s": {"rev-vdW-DF2": [3.5, 5.3, 6.6], "r²SCAN+rVV10": [0.8, 3.1, 4.7], "optB88-vdW": [4.0, 5.7, 7.0], "RPBE": [3.2, 5.1, 6.4], "range": [3.2, 2.6, 2.3], "range_without_RPBE": [3.2, 2.6, 2.3]}}, "backward": {"rev-vdW-DF2_zero_point_change_to_the_top_eV": -0.07, "rev-vdW-DF2_prefactor_over_the_top_at_300_°C_per_s": "4.7e+12", "log10_rate_constant_per_s": {"rev-vdW-DF2": [2.0, 3.9, 5.3], "r²SCAN+rVV10": [1.2, 3.3, 4.7], "optB88-vdW": [1.6, 3.6, 5.0], "RPBE": [1.1, 3.1, 4.6], "range": [0.9, 0.8, 0.7], "range_without_RPBE": [0.8, 0.6, 0.6]}}}, "in_rev-vdW-DF2": {"apart": {"AlH(CH2CHCH2)*": "Al to 2 Al and 2 Co; C to 1 Al and 2 Co; H to 1 Co (×3)", "AlH*": "Al to 2 Al and 2 Co", "CH2CHCH2*": "C to 1 Co (×3)"}, "along_the_path": {"before": {"eV_against_the_top_on_the_structures_mesh": -0.88, "parting_Al1–C7_Å": 2.02, "bonded": "Al to 2 Al and 2 Co; C to 1 Co (×2); H to 1 Co"}, "top": {"eV_against_the_top_on_the_structures_mesh": 0.0, "parting_Al1–C7_Å": 3.05, "bonded": "Al to 2 Al and 2 Co; C to 1 Al and 2 Co; C to 1 Co; H to 1 Co"}, "after": {"eV_against_the_top_on_the_structures_mesh": -0.02, "parting_Al1–C7_Å": 3.41, "bonded": "Al to 2 Al and 2 Co; C to 1 Al and 2 Co; C to 1 Co; H to 1 Co"}}, "at_the_top": {"bonds_to_the_slab_Å": {"Al1–Co(s)": [2.26, 2.42], "Al1–Al(s)": [2.7, 2.91], "C2–Co(s)": [2.1, 2.23], "C2–Al(s)": [2.29], "C5–Co(s)": [2.3], "H10–Co(s)": [1.56]}, "own_bonds_Å": {"C2–C5": 1.49, "C5–C7": 1.39, "Al1–H10": 1.98}, "bader_charge_e": 0.0, "bader_charges_e": {"Al1": 1.03, "C2": -0.48, "C5": -0.07, "C7": -0.14}, "work_function_eV": {"clean": 5.0, "with_it": 4.15}, "d_band_centre_of_the_bonded_atoms_when_clean_eV": -0.72, "largest_move_of_a_slab_atom_Å": 0.19, "wavenumbers_cm-1": "102i 88 134 143 177 219 221 275 290 360 452 532 541 704 739 889 911 1008 1091 1133 1250 1304 1371 1465 1618 2535 2811 3032 3042 3130", "structure_Å": "Al1 0.00 0.00 1.73; C2 -2.08 4.58 1.57; H3 -2.86 5.23 2.01; H4 -1.08 5.09 1.78; C5 -2.18 3.26 2.26; H6 -3.20 2.97 2.54; C7 -1.16 2.57 2.89; H8 -1.40 1.86 3.68; H9 -0.11 2.89 2.82; H10 -0.88 -1.76 1.49; Al(s) -1.71 0.91 -0.16; Al(s) 1.73 -1.49 -0.09; Co(s) 0.85 0.85 -0.19; Co(s) -0.81 -1.45 -0.03; Al(s) -3.34 5.51 -0.10; Co(s) -0.83 5.39 -0.09; Co(s) -2.38 3.26 -0.04"}}, "run_times": ["a search for a fragment's poses with the learned potential PET-MAD (74 atoms): 686 s on 16 vCPUs (AMD EPYC).", "a search for a step's saddles with the learned potential PET-MAD (74 atoms): 2,278 s on 16 vCPUs (AMD EPYC).", "rev-vdW-DF2 search for a saddle and its ends in our DFT code, with the learned potential PET-MAD choosing the steps (74 atoms): 920 s on 16 vCPUs (AMD EPYC).", "rev-vdW-DF2 relaxation of a slab in our DFT code (64 atoms): 17 s on 16 vCPUs (AMD EPYC).", "rev-vdW-DF2 single point on a slab in our DFT code, with a search for lower electronic states, 3 runs (64 to 74 atoms): 11 to 368 s each on 16 vCPUs (AMD EPYC).", "r²SCAN+rVV10 single point on a slab in our DFT code, with a search for lower electronic states, 2 runs (64 to 74 atoms): 62 to 107 s each on 16 vCPUs (AMD EPYC).", "optB88-vdW single point on a slab in our DFT code, with a search for lower electronic states, 2 runs (64 to 74 atoms): 23 to 53 s each on 16 vCPUs (AMD EPYC).", "RPBE single point on a slab in our DFT code, with a search for lower electronic states, 2 runs (64 to 74 atoms): 15 to 33 s each on 16 vCPUs (AMD EPYC).", "searches for saddles and their ends with a learned potential, and not DFT (74 atoms): 35 s on one shared H100.", "rev-vdW-DF2 force constants of an adsorbate by finite differences in our DFT code, 2 runs (74 atoms): 346 to 367 s each on 16 vCPUs (AMD EPYC)."]}